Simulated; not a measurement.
{"formula": "Ba3Rh2Zn4", "space_group": "C2/m", "property": "relaxed structure and formation energy", "method": {"name": "r²SCAN", "program": "dft", "known_error": "On alloys and other crystals with few anions or none in our tests, it missed measured formation enthalpies by 0.05 eV per atom and volumes by 1.5% on average. Its competing phases and elements may have used any of our builds. Put on one zero, their energies agreed within 0.13 meV per atom in nine of ten, but about one magnetic run in fifty ended in another state."}, "notes": ["A learned potential took the relaxation's first steps, and DFT finished it. No distortion of lower symmetry was looked for, except any that an order of spins or orbitals brings, so the crystal may be unstable against one.", "The hull is built from a list of measured and predicted phases of these elements, in the same method. Most of those were relaxed by a learned potential and then loosely by DFT, which in a few left the potential's cell as it was.", "In our tests the cohesive energies of 22 transition metals missed by 0.4 eV per atom on average, and a compound carries its elements' errors in proportion.", "The states at the Fermi level are averaged over about 0.1 eV.", "A label such as Ba1 counts that element's sites, in the structure's order.", "The formation energy is relative to bcc Ba, fcc Rh and hcp Zn.", "Our list of phases has no other structure of this formula, so none was compared."], "values": {"formation_energy_eV_per_atom": -0.284, "energy_above_hull_meV_per_atom": 93, "cohesive_energy_eV_per_atom": 2.83, "band_gap_eV": 0.0, "states_at_fermi_level_per_eV_per_atom": 0.53, "unenhanced_sommerfeld_coefficient_mJ_per_K2_per_mol_of_atoms": 1.24, "density_g_per_cm3": 6.23, "volume_Å3_per_atom": 26.04, "magnetic_order": "none", "dimensions_of_bonding": 3, "is_polar": false, "nearest_neighbours_Å": {"Rh–Zn": 2.49, "Ba–Zn": 3.24}, "neighbours": {"Ba1": "8 Zn (4 at 3.36, 2 at 3.56 and 2 at 3.83 Å) and 4 Rh at 3.68 Å", "Ba2": "8 Zn at 3.24 to 3.76 Å, 3 Rh (2 at 3.31 and 1 at 3.50 Å) and 1 Ba at 3.59 Å", "Rh": "4 Zn (1 at 2.49, 2 at 2.53 and 1 at 2.58 Å) and 5 Ba (2 at 3.31, 1 at 3.50 and 2 at 3.68 Å)", "Zn1": "3 Rh (2 at 2.53 and 1 at 2.58 Å), 2 Zn at 3.02 Å and 6 Ba at 3.24 to 3.83 Å", "Zn2": "1 Rh at 2.49 Å, 2 Zn at 2.75 Å and 6 Ba at 3.29 to 3.56 Å"}, "lowest_mixture_of_other_formulas": [{"formula": "BaRhZn3", "space_group": "Imma", "share_of_atoms": 0.556, "formation_energy_eV_per_atom": -0.397, "structure_is_from": "OQMD"}, {"formula": "Ba2RhZn", "space_group": "P6_3/mmc", "share_of_atoms": 0.444, "formation_energy_eV_per_atom": -0.351, "structure_is_from": "OQMD"}], "energy_above_that_mixture_meV_per_atom": 93}, "structure": {"cell": {"a": 11.93, "b": 4.412, "c": 9.523, "beta": 110.74}, "sites": [["Ba", "2a", 0, 0, 0], ["Ba", "4i", 0.3889, 0, 0.3141], ["Rh", "4i", 0.3202, 0, 0.6941], ["Zn", "4i", 0.1622, 0, 0.4261], ["Zn", "4i", 0.274, 0, 0.9294]], "relaxed_in": "r²SCAN", "before_relaxation": {"source": "a calculated one from the Alexandria database", "space_group": "C2/m", "cell": {"a": 11.896, "b": 4.541, "c": 9.511, "beta": 110.44}, "sites": [["Ba", "2a", 0, 0, 0], ["Ba", "4i", 0.3848, 0, 0.3135], ["Rh", "4i", 0.3264, 0, 0.692], ["Zn", "4i", 0.1559, 0, 0.4252], ["Zn", "4i", 0.2759, 0, 0.9289]]}}, "notes_on_the_results": {"notes": ["No lower state came from starting with parallel spins."]}, "run_times": {"relaxation_and_ground_state": ["The learned potential PET-MAD, first guess at the structure, which DFT may not use (9 atoms): 12 s on 4 vCPUs (AMD EPYC).", "r²SCAN single point, 2 runs (9 atoms): 16 s (144 k-points, light settings) and 25 s (48 k-points, spin-polarised) on 4 vCPUs (Intel Xeon).", "r²SCAN single point, 3 runs (9 atoms): from 9 s to 19 s (both of those: 144 k-points, spin-polarised, light settings) on 16 vCPUs (Intel Xeon), summing to 43 s.", "r²SCAN relaxation (9 atoms, 180 k-points, 6 steps): 9 s on 16 vCPUs (AMD EPYC).", "r²SCAN single point with band energies (9 atoms, 240 k-points, bands at 282 k-points): 24 s on 16 vCPUs (Intel Xeon).", "Together these used 24 vCPU-minutes."]}}